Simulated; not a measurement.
{"formula": "HgPuV2O8", "space_group": "C2/m", "property": "refractive index and optical absorption", "method": {"name": "r²SCAN by independent particles, moved to HSE06's gap, without excitons, local fields, phonons or spin–orbit coupling", "program": "dft", "known_error": "We have no test on magnets, and in our tests on 54 other crystals with direct gaps over 1.2 eV, it missed the refractive index measured below the gap by 3% on average."}, "notes": ["Spin–orbit coupling, which is left out, splits a partly filled f shell, and may change the gap and this spectrum markedly.", "The onsets share the error of HSE06's gap. We have no test on such magnets, and in our tests on four magnetic dioxides of actinides HSE06 missed the measured gap by 0.3 eV on average.", "Coordinates of k are in the reciprocal axes of the conventional cell.", "The remaining notes are on the crystal's structure and ground state.", "A partly filled 5f shell has several states in r²SCAN, and a calculation can end in one that is up to 0.1 eV per atom above the lowest, with another gap and another ranking of the magnetic orders.", "r²SCAN puts the filled 5f levels of plutonium too high and the empty ones too low, so the real gap may be much wider than r²SCAN's, as it was by 1.5 to 2 eV in our tests of three dioxides.", "With spin–orbit coupling a gap in r²SCAN is usually too narrow, so it needn't be nearer the real one than the gap without.", "r²SCAN can choose the wrong magnetic order, or give one to a crystal that really has none."], "caution": "Some of these results are doubtful; see the notes after them.", "structure": {"cell": {"a": 9.027, "b": 5.862, "c": 7.718, "beta": 97.35}, "sites": [["Hg", "2a", 0, 0, 0], ["Pu", "2c", 0, 0, 0.5], ["V", "4i", 0.3357, 0, 0.275], ["O", "4i", 0.2208, 0, 0.0818], ["O", "4i", 0.2365, 0, 0.4453], ["O", "8j", 0.054, 0.2579, 0.7095]], "relaxed_in": "r²SCAN", "starting_structure": "a calculated one from the Alexandria database"}, "values": {"refractive_index_at_long_wavelengths": 1.98, "electronic_permittivity": 3.91, "refractive_index_at_589_nm": 2.04, "refractive_index_at_589_nm_by_polarisation": {"at 17° from c": 1.99, "along b": 2.02, "at 24° from a": 2.1}, "birefringence_at_long_wavelengths": 0.097, "birefringence_at_589_nm": 0.113, "abbe_number": 22, "onset_of_direct_absorption_at_1_per_μm_eV": 3.3, "onset_above_band_gap_eV": 0.18, "onset_of_direct_absorption_at_10_per_μm_eV": 3.6, "direct_absorption_at_589_nm_per_μm": 0, "efficiency_of_an_ideal_solar_cell_0.5_μm_thick_by_direct_absorption_percent": 1.7}, "ground_state": {"method": "r²SCAN", "program": "dft", "energy_above_hull_meV_per_atom": 24, "magnetic_order": "ferromagnetic", "kind_of_order_is_decided_in_this_method": false}, "notes_on_the_results": {"notes": ["Every transition is moved up by 1.92 eV, which makes the least direct gap 3.21 eV, as in HSE06. The band gap in HSE06 is 3.11 eV, and without phonons nothing is absorbed between the two.", "The transition across r²SCAN's least direct gap, at the zone-boundary point k = (0.5, 0.5, −0.5), is forbidden or nearly so: its Kane energy 2|p|²/m is under 0.01 eV. The first transition at that point whose mean Kane energy is 1 eV or more lies 2.94 eV higher.", "Some polarisation reaches 1 per μm at 3.27 eV, and at 3.54 eV all of them do, a spread of 0.27 eV. The first polarisation lies at 3° from a and the last along c, 85° apart. In between, the strongest absorption falls back to 0.23 per μm, at 3.40 eV.", "Up to 10 eV, the mean ε₂, smoothed by 0.1 eV, has peaks of 0.71 at 3.9 eV, 4.6 at 6.3 eV and 5.5 at 8.4 eV.", "Sunlight (AM1.5G) offers 1.3 mA/cm² above the band gap of 3.11 eV, of which a film 500 nm thick on a mirror, with no reflection at its front, absorbs 0.6 by direct transitions. With only the radiative loss of a perfect absorber with that gap, a film's efficiency would be 1.7%. That is as uncertain as the absorption near the edge.", "The shift exceeds the gap that it corrects, so the strength of the absorption near the edge is uncertain. Where that absorption is strong, the index is uncertain too, even at long wavelengths. In a magnet one shift for all transitions is crude, and those within an ion's own shell, which colour many such crystals, are missing. With Pu, spin–orbit coupling could lower the edge by anything from almost nothing to about 1.2 eV, and no value from this spectrum is corrected for that. If p, d or f levels of Hg and Pu form a band edge, spin–orbit coupling mixes them, which can brighten a weak or forbidden transition, though not one that parity forbids, and can shrink the spread between polarisations. r²SCAN misplaces the f levels of Pu, so the transitions from or to them are unreliable.", "The remaining notes are on the crystal's structure and ground state.", "The ground state's moments on plutonium are the spins alone, without the orbital moments that spin–orbit coupling brings. The real moments on plutonium, and their order, may be quite different, or they may vanish.", "The magnetic order is undecided, since the lowest states are too close to rank with confidence."]}, "run_times": {"this_property": ["HSE06 single point with band energies, 2 runs (12 atoms, 36 k-points, bands at 5 k-points, spin-polarised): 2.6 to 2.8 min each on 16 vCPUs (AMD EPYC).", "PBEsol+U single point, 2 runs (12 atoms, 16 k-points, spin-polarised): 10 to 12 s each on 4 vCPUs (Intel Xeon).", "PBEsol+U search for the lowest filling of the orbitals (12 atoms, 16 k-points, spin-polarised, light settings): 35 s on 4 vCPUs (Intel Xeon).", "r²SCAN single point with independent-particle optics, 2 runs (12 atoms, 196 k-points, spin-polarised): 43 s (1 k-point for the optics, 39 empty bands) and 2.5 min (64 empty bands, k·p interpolation between the k-points) on 16 vCPUs.", "Together these used 2.3 vCPU-hours."]}}